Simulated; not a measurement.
{"formula": "SrAl2Te4", "space_group": "I4/m", "property": "effective masses", "method": {"name": "r²SCAN+rVV10 without spin–orbit coupling or phonons, as the bare bands' conductivity masses, averaged over each edge's carriers at 300 K", "program": "The DFT code and BoltzTraP2 26.3.1", "known_error": "In our tests against HSE06 with spin–orbit coupling, r²SCAN's mean masses were 8% off for the electrons of 12 semiconductors and 13% off for the holes of nine, which were mostly too light."}, "notes": ["A carrier's mass is the harmonic mean over directions.", "The distance to the next band is the least at one k-point, among the states within 0.1 eV of the edge.", "Spin–orbit coupling on its heavy atoms can change the masses markedly.", "Coordinates of k are in the reciprocal axes of the conventional cell.", "The remaining notes are on the crystal's structure and ground state.", "The gap in r²SCAN+rVV10 is typically 20 to 30% too narrow, by our tests.", "With spin–orbit coupling a gap in r²SCAN+rVV10 is usually too narrow, so it needn't be nearer the real one than the gap without."], "caution": "The crystal's structure or ground state is in some doubt; see the notes after the results.", "structure": {"cell": {"a": 8.485, "c": 6.62}, "sites": [["Sr", "2a", 0, 0, 0], ["Al", "4d", 0, 0.5, 0.25], ["Te", "8h", 0.1869, 0.3479, 0]], "relaxed_in": "r²SCAN+rVV10", "starting_structure": "a calculated one from the Alexandria database"}, "values": {"electron_mass_mₑ": 0.41, "electron_masses_by_direction_mₑ": {"in the ab plane": 0.48, "along c": 0.32}, "electron_density_of_states_mass_mₑ": 0.41, "effective_density_of_conduction_states_at_300_K_per_cm3": 6.6e+18, "conduction_bottom_at": "zone-boundary point k = (1, 0, 0)", "distance_to_the_next_conduction_band_eV": 1.16, "hole_mass_mₑ": 0.52, "hole_masses_by_direction_mₑ": {"in the ab plane": 1.2, "along c": 0.24}, "hole_density_of_states_mass_mₑ": 0.7, "effective_density_of_valence_states_at_300_K_per_cm3": 1.5e+19, "valence_top_at": "Γ", "distance_to_the_next_valence_band_eV": 0.09}, "ground_state": {"method": "r²SCAN+rVV10", "program": "dft", "energy_above_hull_meV_per_atom": 80, "magnetic_order": "none"}, "notes_on_the_results": {"notes": ["The remaining notes are on the crystal's structure and ground state.", "The crystal lies 80 meV per atom above another structure of this formula, one built by analogy with a form of BaAl₂Te₄, in space group P4/nbm."]}, "run_times": {"this_property": ["r²SCAN+rVV10 single point with band energies (7 atoms, 45 k-points, bands at 42 k-points): 17 s on 4 vCPUs (Intel Xeon).", "r²SCAN+rVV10 single point with band energies, 5 runs (7 atoms, 45 k-points): from 5 s (bands at 204 k-points) to 11 s (bands at 320 k-points) on 16 vCPUs, summing to 43 s.", "BoltzTraP2, band interpolation and Boltzmann transport (7 atoms, 4 bands, 720 irreducible k-points): 20 s on 4 vCPUs (AMD EPYC).", "Together these used 14 vCPU-minutes."]}}